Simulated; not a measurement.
{"formula": "Zn2P2O7", "space_group": "C2/m", "property": "surface energy and band edges", "of": {"face": "(0 1 0)", "termination": "Zn, with 2 O at 0.31 Å beneath it as cut"}, "method": {"name": "r²SCAN on a slab, with HSE06 for the band edges that are marked so", "program": "dft", "known_error": "In our tests on ten faces, ionisation energies were on average 0.4 eV off in HSE06 and 0.8 in r²SCAN, and up to 1.1 and 1.7 too low (MgO), and seven faces' affinities 0.3 and 0.4 eV off on average, and up to 0.9 and 1.2; the surface energy is untested."}, "notes": ["The band edges are the crystal's own, and leave out the face's states in the gap.", "The cut breaks 14.0 Zn–O (2.01 Å) bonds per nm², for the two new faces together.", "The slab is bare and stoichiometric. A learned potential (PET-OMat) chose its cut and starting positions, from which r²SCAN relaxed it, with its middle held. A reconstruction may have been missed.", "The remaining notes are on the crystal's structure and ground state.", "A real form can lie above another if it is made at high pressure or temperature. DFT can also misrank two forms, as r²SCAN puts rutile above anatase, and hcp Co above bcc.", "The gap in r²SCAN is typically 20 to 30% too narrow, by our tests."], "structure": {"cell": {"a": 6.564, "b": 8.264, "c": 4.512, "beta": 104.86}, "sites": [["Zn", "4g", 0, 0.3094, 0], ["P", "4i", 0.2157, 0, 0.4071], ["O", "2c", 0, 0, 0.5], ["O", "4i", 0.382, 0, 0.7136], ["O", "8j", 0.2224, 0.153, 0.222]], "relaxed_in": "r²SCAN", "starting_structure": "a calculated one from the Materials Project", "slab": {"atoms": 55, "thickness_A": 20.7, "surface_cell": {"a": 4.51, "b": 6.56, "gamma": 75.1}}}, "values": {"surface_energy_J_per_m2": 0.93, "ionisation_energy_eV": 7.17, "electron_affinity_eV": 2.61, "ionisation_energy_hse06_eV": 8.06, "electron_affinity_hse06_eV": 2.13, "gap_at_face_eV": 4.07, "filled_surface_states_above_valence_top_eV": 0.11, "empty_surface_states_below_conduction_bottom_eV": 0.38, "tensile_surface_stress_averaged_over_directions_N_per_m": 0.8, "outer_atoms_move_out_from_slab_middle_A": {"Zn": -0.31}}, "ground_state": {"method": "r²SCAN", "program": "dft", "energy_above_hull_meV_per_atom": 10, "magnetic_order": "none"}, "notes_on_the_results": {"notes": ["The remaining notes are on the crystal's structure and ground state.", "The crystal lies 10 meV per atom above another structure of this formula, one from the Materials Project in space group Pbcm.", "Another structure of this formula, a measured one (COD 2310787) in space group C2/c, lies 7 meV per atom below the crystal."]}, "run_times": {"this_property": ["The learned potential PET-OMat, first guess at the structure, which DFT may not use (11 atoms): 10 s on 4 vCPUs (AMD EPYC).", "The learned potential PET-OMat, screening and relaxations of candidate slabs, 3 runs (at most 128 atoms): from 75 s (1 face) to 7.5 min (14 faces) on 16 vCPUs (Intel Xeon), summing to 11 min.", "r²SCAN relaxation in a fixed cell, 6 runs (cell with vacuum): from 15 s (44 atoms, 16 k-points, 5 steps) to 30 s (55 atoms, 12 k-points, 6 steps) on 16 vCPUs (AMD EPYC), summing to 2.1 min.", "r²SCAN single point, 6 runs (cell with vacuum): from 10 s (33 atoms, 16 k-points) to 38 s (55 atoms, 20 k-points) on 16 vCPUs, summing to 2.0 min.", "r²SCAN single point, 6 runs: from 9 s (11 atoms, 100 k-points) to 21 s (33 atoms, 6 k-points, cell with vacuum) on 4 vCPUs (AMD EPYC), summing to 87 s.", "r²SCAN single point with band energies, 3 runs (cell with vacuum): from 42 s (44 atoms, 20 k-points, bands at 38 k-points) to 57 s (55 atoms, 20 k-points, bands at 29 k-points) on 16 vCPUs (AMD EPYC), summing to 2.4 min.", "r²SCAN single point with band energies, 2 runs (11 atoms, bands at 1 k-point): 7 s (48 k-points) and 7 s (75 k-points) on 4 vCPUs (AMD EPYC).", "HSE06 single point with band energies (11 atoms, 48 k-points, bands at 1 k-point): 10 s on 16 vCPUs (AMD EPYC).", "HSE06 single point, 3 runs (33 atoms, cell with vacuum): from 2.6 min to 4.8 min (both of those: 6 k-points) on 16 vCPUs (AMD EPYC), summing to 10 min.", "Together these used 7.7 vCPU-hours.", "These runs were for 3 cuts of its faces together."]}}